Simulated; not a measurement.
{"formula": "W3Mo", "space_group": "Cmcm", "property": "plasma frequency and Fermi velocity", "method": {"name": "r²SCAN", "program": "The DFT code and BoltzTraP2 26.3.1", "known_error": "In our tests on 28 metals, its plasma frequencies missed the measured ones by 13% in the median and were mostly too high, most of all in the magnets Fe and FeSn, at 1.7 and 2.6 times the measured."}, "notes": ["BoltzTraP2 interpolated the bands from 4938 irreducible k-points. The sums over the Fermi surface are at 300 K, without spin–orbit coupling. The plasma frequency is Drude's, unscreened. All electrons are taken to have one mean free path λ, which isn't calculated. Correlations that make electrons heavier are left out."], "structure": {"cell": {"a": 6.323, "b": 8.954, "c": 4.475}, "sites": [["W", "4c", 0, 0.1246, 0.25], ["W", "8g", 0.2496, 0.375, 0.25], ["Mo", "4c", 0, 0.6254, 0.25]], "relaxed_in": "r²SCAN", "starting_structure": "a calculated one from the Alexandria database"}, "values": {"plasma_frequency_eV": 7.33, "rms_fermi_velocity_1e5_m_per_s": 8.84, "resistivity_times_mean_free_path_1e-16_ohm_m2": 8.45, "lowest_plasma_frequency_eV": 7.26, "highest_plasma_frequency_eV": 7.41, "resistivity_times_mean_free_path_along_best_axis_1e-16_ohm_m2": 8.2, "resistivity_times_mean_free_path_along_worst_axis_1e-16_ohm_m2": 8.58}, "ground_state": {"method": "r²SCAN", "program": "dft", "energy_above_hull_meV_per_atom": 2, "magnetic_order": "none"}, "notes_on_the_results": {"notes": ["The plasma frequency is 7.41 eV along a, 7.31 along c and 7.26 along b, with a root mean square of 7.33. On their own k-mesh, these sums have 0.42 states per eV and atom at the Fermi level.", "The resistivity times λ is 8.20 × 10⁻¹⁶ Ω m² along a, 8.57 along c and 8.58 along b, with a harmonic mean of 8.45."]}, "run_times": {"this_property": ["r²SCAN single point with band energies (8 atoms, 441 k-points, bands at 115 k-points): 30 s on 4 vCPUs (AMD EPYC).", "r²SCAN single point with band energies, 12 runs (8 atoms, 441 k-points): from 9 s (bands at 320 k-points) to 22 s (bands at 1,235 k-points) on 16 vCPUs (AMD EPYC), summing to 3.1 min.", "BoltzTraP2, band interpolation and Boltzmann transport, 4 runs (8 atoms, 11 bands): from 18 s (115 irreducible k-points) to 34 s (1,793 irreducible k-points) on 4 vCPUs (AMD EPYC), summing to 99 s.", "BoltzTraP2, band interpolation and Boltzmann transport (8 atoms, 11 bands, 4,938 irreducible k-points): 75 s on 32 vCPUs (AMD EPYC).", "Together these used 98 vCPU-minutes."]}}